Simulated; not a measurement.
{"formula": "Pb2ZrTiO6", "space_group": "R3m", "property": "point defect", "of": {"defect": "Nb on Ti's site"}, "method": {"name": "HSE06 supercell at one k-point, with the atoms relaxed from where r²SCAN left them after a search in PBEsol, and corrected for its size, with r²SCAN's changes of energy in a larger supercell of 130 atoms", "program": "VASP 6.6.1, with our DFT code for the band gap and the permittivities, and pydefect 0.10.1 for the correction", "known_error": "Twenty donors' levels were 0.13 eV from measured ones on average, but the eight deeper than 0.1 eV were 0.3 off and the worst 1.2; those tests had no larger supercell and no relaxation in the hybrid."}, "notes": ["Charges from +1 to −1 were calculated, in a supercell of 60 atoms whose images lie 10.0 Å apart. There, at one mean-value k-point, away from Γ, VASP relaxed ten defect structures with PBEsol, and then, with r²SCAN, the best at each charge that the defect held. A relaxation stops, often at its first step in the second functional, once it is predicted to gain under 4 meV more in the first or 8 meV in the second, and that gain is counted. One that runs out of steps may have up to 50 meV left. The size correction (after Kumagai and Oba) uses a static permittivity of 30 to 171 by axis.", "Where Nb has a partly filled d or f shell, its levels are less sure, since its starting structures and spins are r²SCAN's, and a hybrid too can misplace such a shell.", "Only the nearest neighbours are listed, so longer bonds may be left out.", "In such a compound of Pb and Ti, HSE06's gap may be too wide as well as too narrow, and the levels' depths err with it.", "The remaining notes are on the crystal's structure and ground state.", "In a wide-gap oxide of Ti, V, Nb, Ta, Mo or W, the gap in r²SCAN is typically 0 to 15% below the measured edge of absorption, by our tests."], "caution": "Some of these results are doubtful; see the notes after them.", "values": {"host_band_gap_eV": 3.9, "stable_charges": null, "transition_levels": [{"charges": "+1/0", "above_valence_band_eV": null, "below_conduction_band_eV": null}]}, "structure": {"cell": {"a": 5.735, "c": 14.245}, "sites": [["Pb", "3a", 0, 0, 0], ["Pb", "3a", 0, 0, 0.4975], ["Zr", "3a", 0, 0, 0.7296], ["Ti", "3a", 0, 0, 0.2297], ["O", "9b", 0.1667, 0.8333, 0.2936], ["O", "9b", 0.1768, 0.8232, 0.7987]], "relaxed_in": "r²SCAN", "starting_structure": "a calculated one from the Materials Project"}, "ground_state": {"method": "r²SCAN", "program": "our DFT code", "energy_above_hull_meV_per_atom": 31, "magnetic_order": "none"}, "notes_on_the_results": {"notes": ["VASP then relaxed the perfect cell and two of the defect's structures in HSE06, on the same lattice. The perfect cell's atoms moved by up to 0.03 Å, which gained 0.04 eV, and the defect's structures were given the same moves beforehand. The valence-band top is the perfect cell's highest level, moved by r²SCAN's step from its k-point to the true top. The gap of 3.90 eV is HSE06's by our DFT code on r²SCAN's structure, plus the 0.02 eV by which relaxing widened it at the cell's k-point. These values leave out spin–orbit coupling, which narrows the ground state's gap by 0.04 eV.", "The study in r²SCAN has these doubts. An electron traps itself beside it by 0.45 eV, and in the perfect crystal by 0.39 eV, so the defect hardly binds it, and the energy and levels at a charge of 0 aren't counted. The hybrid started only from its structures, so a level beside a charge of 0 isn't settled here either.", "With r²SCAN, VASP also relaxed the states that are stable or nearly so in a larger supercell, of 130 atoms whose images lie 12.8 Å apart, and corrected them likewise. That changed their energies by −0.02 eV at +1 and −0.07 eV at 0. HSE06 wasn't run in that cell, and its energies at those charges are given the same changes.", "As the Fermi level rises through the gap, the defect's charge seems to go from +1 to 0. (+1/0) isn't settled, and came out 3.23 eV above the valence-band top and 0.67 eV below the conduction-band bottom. No negative state was found to be stable in the gap (but no starting structure put a second electron into the first one's distortion).", "Counting from the valence-band top, the study from r²SCAN's energies, in HSE06's gap of 3.88 eV on r²SCAN's structure, has (+1/0) at 3.44 eV. That study's energy at a charge of 0 isn't plain r²SCAN's, whose self-interaction tends to spread a carrier. The trapped electron's energy is taken from its orbital, as calculated in the same structure without that carrier. Not all of that study's levels are settled.", "At a charge of +1, it has 6 O at 1.92 to 2.08 Å, where Ti had 6 O at 1.88 to 2.10 Å. At a charge of 0, with one unpaired electron and 91% of the atoms' spin on one Ti, it has 6 O at 1.92 to 2.08 Å, where Ti had 6 O at 1.88 to 2.10 Å.", "The defect's own relaxation in HSE06 gained 0.01 eV at +1 and 0.03 eV at 0. With self-interaction taken out, the study in r²SCAN traps an electron 0.44 eV from the conduction-band bottom, at a charge of 0. Methods can differ by half an eV or more on such a carrier, even on one structure.", "The following capture's numbers are only for information, and aren't settled, since its level isn't. At a charge of 0 the defect can capture a hole from the valence-band top, which frees 3.23 eV. The atoms then move, by 3.0 amu^½ Å in mass-weighted distance, and give 0.75 eV to phonons, so the emission peaks at 2.48 eV. Of that relaxation, 0.09 eV is the correction for the cell's size, mostly for the ions' polarisation beyond it. The motion and its forces are only those within the cell. By the forces that set off that motion, the phonons' mean energy is 80 meV, and so the Huang–Rhys factor is 9.3. That makes the band 0.58 eV wide at half its height in the cold, and 0.60 eV at 300 K. The two states' parabolas cross 2.1 eV up, which is the classical barrier to capture without light. Any error in HSE06's gap passes into these energies.", "The remaining notes are on the crystal's structure and ground state.", "Another structure of this formula, one from the Materials Project in space group P4mm, lies 10 meV per atom below the crystal."]}, "run_times": {"this_property": ["Our DFT code, r²SCAN single point (10 atoms, 4×4×4 k-mesh): 6 s on 4 vCPUs (AMD EPYC).", "Our DFT code, HSE06 single point with band energies (10 atoms, 50 k-points, bands at 3 k-points): 34 s on 16 vCPUs (AMD EPYC).", "Our DFT code, r²SCAN single point with band energies (10 atoms, 5×5×5 k-mesh, bands at 4 k-points): 7 s on 4 vCPUs (AMD EPYC).", "Our DFT code, r²SCAN DFPT Γ-point phonons, permittivity and Born charges with their ground state (10 atoms, 4×4×4 k-mesh, 4×4×4 k-mesh for the density and further k-points of its own for the field's response): 17 s on 16 vCPUs (AMD EPYC).", "Our DFT code, r²SCAN DFPT Γ-point phonons with their ground state (10 atoms, 320 k-points): 36 s on 16 vCPUs (AMD EPYC).", "pydefect, finite-size charge corrections, 20 runs: 2 to 3 s each on 4 vCPUs, summing to 47 s.", "Its runs, timed or not, include those on the perfect crystal, and the semilocal search for the defect's structures."]}}